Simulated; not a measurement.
{"formula": "Mg6Sb2PN", "space_group": "Fm-3m", "property": "band gap under pressure", "method": {"name": "r²SCAN, from cells of slightly less and more volume with the shape and atoms relaxed, at 0 K", "program": "dft", "known_error": "In our tests of r²SCAN on nine mostly stiff crystals without moments, the gap's dE/d ln V was on average 1.0 eV from the measured one and its dE/dP 7 meV per GPa, though a soft crystal's error per GPa can be many times that."}, "notes": ["The slopes leave out spin–orbit coupling, which can change them.", "The remaining notes are on the crystal's structure and ground state.", "With spin–orbit coupling a gap in r²SCAN is usually too narrow, so it needn't be nearer the real one than the gap without."], "caution": "Some of these results are doubtful; see the notes after them.", "structure": {"cell": {"a": 9.176}, "sites": [["Mg", "24e", 0.2693, 0, 0], ["Sb", "8c", 0.25, 0.25, 0.25], ["P", "4a", 0, 0, 0], ["N", "4b", 0.5, 0.5, 0.5]], "relaxed_in": "r²SCAN", "starting_structure": "a calculated one from the Alexandria database"}, "values": {"gap_slope_with_pressure_meV_per_GPa": -7.9, "gap_slope_with_log_volume_eV": 0.55, "least_direct_gap_slope_with_log_volume_eV": 0.55, "hydrostatic_bulk_modulus_GPa": 69.3}, "ground_state": {"method": "r²SCAN", "program": "dft", "energy_above_hull_meV_per_atom": 65, "band_gap_eV": 1.1, "band_gap_with_spin_orbit_eV": 0.96, "magnetic_order": "none"}, "notes_on_the_results": {"notes": ["With 2% less and more volume (steps of 0.02 in ln V), and the shape and atoms relaxed, the pressure changes by +1.44 and −1.33 GPa, which is a bulk modulus of 69.3 GPa.", "The r²SCAN gap changes by −12 meV when squeezed and by +10 meV when stretched, so dE/d ln V is 0.55 eV and dE/dP is −7.9 meV per GPa.", "The gap stays direct, so the least direct gap has nearly the same slope.", "A slope of under 1 eV in the volume is within the method's error, so even its sign is unsure.", "The remaining notes are on the crystal's structure and ground state.", "Without spin–orbit coupling, a narrow gap in r²SCAN of a compound of Sb, Te, Hg or Tl can be too wide as well as too narrow."]}, "run_times": {"this_property": ["r²SCAN relaxation in a fixed cell, 3 runs (10 atoms, 6×6×6 k-mesh): from 9 s (1 step) to 11 s (3 steps) on 4 vCPUs (AMD EPYC), summing to 30 s.", "r²SCAN single point with band energies, 3 runs (10 atoms, 4×4×4 k-mesh, bands at 22 k-points): 7 to 8 s each on 4 vCPUs (AMD EPYC), summing to 22 s.", "Together these used 3.5 vCPU-minutes."]}}